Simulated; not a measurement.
{"formula": "Zr4NbRu5", "space_group": "P4/mmm", "property": "magnetic moments under pressure", "method": {"name": "r²SCAN, from cells of slightly less and more volume with the shape and atoms relaxed, at 0 K", "program": "dft", "known_error": "In our tests of r²SCAN on three strongly magnetic metals, the net moment's fall with pressure was within 12% of the measured one in two of them, but three times too small in YFe₂, and in 29 crystals whose d ln m/d ln V was 1 or more, another meta-GGA found no magnetic order in half, and typically differed by a factor of two in the rest."}, "caution": "The crystal's structure or ground state is in some doubt; see the notes after the results.", "structure": {"cell": {"a": 3.238, "c": 16.173}, "sites": [["Zr", "2g", 0, 0, 0.1975], ["Zr", "2g", 0, 0, 0.3991], ["Nb", "1a", 0, 0, 0], ["Ru", "1d", 0.5, 0.5, 0.5], ["Ru", "2h", 0.5, 0.5, 0.0949], ["Ru", "2h", 0.5, 0.5, 0.2976]], "relaxed_in": "r²SCAN", "starting_structure": "a calculated one from the Alexandria database"}, "values": {"log_moment_slope_with_log_volume": null, "hydrostatic_bulk_modulus_GPa": 200}, "ground_state": {"method": "r²SCAN", "program": "dft", "energy_above_hull_meV_per_atom": 23, "magnetic_order": "ferromagnetic", "kind_of_order_is_decided_in_this_method": false}, "notes_on_the_results": {"notes": ["With 2% less and more volume (steps of 0.02 in ln V), and the shape and atoms relaxed, in the same magnetic order, the pressure changes by +4.17 and −3.84 GPa, which is a bulk modulus of 200 GPa. Each 1% of volume changes a by 0.33% and c by 0.34%.", "The moments are too weak for a slope, at 0.034 μB per atom. From the squeezed cell to the stretched one, the integral of the spin density's size is 0.014, 0.034 and 0.048 μB per atom.", "The remaining notes are on the crystal's structure and ground state.", "The magnetic order is undecided, since the lowest states are too close to rank with confidence. DFT often gives a metal weak moments that the real one lacks, so this one's may not be real."]}, "run_times": {"this_property": ["r²SCAN relaxation in a fixed cell, 6 runs (10 atoms, 484 k-points, spin-polarised): from 17 s (2 steps) to 42 s (3 steps) on 16 vCPUs, summing to 2.6 min."]}}